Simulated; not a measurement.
{"formula": "Rb2IrAgH6", "space_group": "P-3m1", "property": "Mössbauer parameters", "of": {"nucleus": "193Ir"}, "method": {"name": "r²SCAN", "program": "dft", "known_error": "These runs use's own PAW data, which differ from the ground state's."}, "notes": ["Spin–orbit coupling is left out, which can move the gradients at and beside Ir. In our tests it moved some heavy elements' by next to nothing, and Bi's in Bi₂Se₃ by over half.", "The remaining notes are on the crystal's structure and ground state.", "The gap in r²SCAN is typically 20 to 30% too narrow, by our tests.", "With spin–orbit coupling a gap in r²SCAN is usually too narrow, so it needn't be nearer the real one than the gap without."], "values": {"sites": {"Ir": {"isomer_shift_mm_per_s": 0.07, "quadrupole_splitting_mm_per_s": 1.39, "Vzz_1e21_V_per_m2": 9.04, "asymmetry": 0, "Vzz_axis": "along c"}}}, "structure": {"cell": {"a": 5.96, "c": 5.358}, "sites": [["Rb", "2d", "1/3", "2/3", 0.2339], ["Ir", "1a", 0, 0, 0], ["Ag", "1b", 0, 0, 0.5], ["H", "6i", 0.1361, 0.8639, 0.8279]], "relaxed_in": "r²SCAN", "starting_structure": "a calculated one from the Alexandria database"}, "ground_state": {"method": "r²SCAN", "program": "dft", "energy_above_hull_meV_per_atom": 14, "magnetic_order": "none"}, "notes_on_the_results": {"notes": ["The parameters are for atoms at rest. Velocities are for the γ ray of 73 keV. The splitting has the sign of eQVzz, for the ground level's tabulated quadrupole moment Q of +751 mb (Stone, IAEA, INDC(NDS)-0833, 2021).", "By Löwdin's projections in the DFT code, Ir's d orbitals hold 8.14 electrons, and dxy + dx²−y² − (dxz + dyz)/2 − dz² is +0.06, with z along the axis of Vzz. These counts move charge from anions to cations, so they compare only between sites with like neighbours, and to about 0.03 electron. A positive imbalance makes Vzz more positive, but uneven p orbitals, which aren't counted, often outweigh it.", "The isomer shift is against Ir metal, from the density at the nucleus by a straight line that is fitted to the measured shifts of 7 sites. So few sites make the known error itself unsure, and five of them are complex ions, which we calculated in salts of our own choice."]}, "run_times": {"this_property": ["r²SCAN single point with electric field gradients (10 atoms, 336 k-points): 12 s on 4 vCPUs (Intel Xeon).", "r²SCAN single point (10 atoms, 336 k-points): 12 s on 4 vCPUs (Intel Xeon).", "Together these used 96 vCPU-seconds."]}}